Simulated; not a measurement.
{"material": "amorphous SiO₂/largely crystalline HfO₂ with an oxide layer of U, at 3.6×10¹⁴ cations/cm²", "family": "thinner and thicker dipole layers between amorphous silica and largely crystalline hafnia", "design": {"dopant": "U", "codopant": null, "share": 50, "cations": 4}, "added_cations_1e14_per_cm2": {"U": 3.63}, "method": "Learned potentials made this structure. NEP89 quenched the two films, and PET-MAD relaxed them, and then, with every mass set to 25 u, melted the middle of the stack at 5000 K, held it at 3200 K for 4.5 ps, cooled it to 1400 K in 9 ps and then to 100 K, and relaxed it. r²SCAN at 500 eV (PAW, Γ point, dipole correction) then relaxed it for up to 12 steps, towards 0.12 eV/Å. Atoms tagged 0 stayed where the potentials put them, and those tagged 2 moved as one body. The undoped stacks' and crystalline oxides' values were calculated beforehand in the DFT code, with the same PAW files. A threshold shift is the vacuum step of a blank, which is the same stack with a layer of HfO₂, less this stack's. The blank's layer has as many cations as this one. What HSE06 adds to the blank is taken from a blank with eight. No cell was tested for whether bonds still join the silica to the hafnia.", "check_against_measurements": "At this dose the method failed its check. With La, Al and Y, mean shifts from the blank were 0.165 V off, where predicting no shift gives 0.166, though the three came out in the measured order. From the stack with no layer, which wasn't the check's zero, they were 0.05 V off. The measured values were interpolated or scaled from other doses, and the other elements and quantities are unchecked at this one. No measured shift was compared for U.", "limits": "There is no silicon channel, gate metal or fixed charge, and the layer was put at the interface by hand. The potentials have no explicit long-range electrostatics. PET-MAD's energies favour large dipoles more than r²SCAN's do, so it probably exaggerates differences between layers. The slab's free faces can set its gap. The melt's height is fixed by an assumed volume for each oxide, which the added thickness mostly repeats.", "note": "This is one small glass. Its step scatters from glass to glass by 0.6 to 1.2 V, depending on the layer, so only the mean of many is a prediction. A state's shares are as the DFT code divides it among the atoms, and another division would give other shares.", "zero_of_the_shifts": "The blank only adds HfO₂ to HfO₂, which should shift nothing, yet its vacuum step lies 0.21 ± 0.05 V from that of the stack with no layer, for an unknown cause. So the zero of these shifts is unsure by about that much, and those from the blank were mostly more negative than the measured ones.", "threshold_shift_of_all_cells_V": {"mean": -0.295, "standard_error": 0.068, "cells": 122, "mean_from_the_stack_with_no_layer": -0.094}, "r2SCAN": {"vacuum_step_hafnia_less_silica_eV": -1.849, "slab_gap_eV": 1.588, "highest_filled_state_shares": {"Si": 0.01, "O": 0.94, "Hf": 0.02, "U": 0.02}, "lowest_empty_state_shares": {"Si": 0.0, "O": 0.15, "Hf": 0.01, "U": 0.84}, "threshold_shift_V": 1.161, "largest_force_left_eV_per_angstrom": 0.11, "dopants": {"U": {"effective_coordination_number": 4.34, "oxygen_bond_angstrom": 2.003, "share_of_its_oxygens_on_Si": 0.32, "share_of_its_oxygens_on_Hf": 0.42}}, "Si_O_Si_bridges": 43, "oxygens_on_one_Si": 10, "O_O_bonds": 0}, "structure_from_the_learned_potentials": {"cell_angstrom": [10.5, 10.5, 29.0], "elements": "Si O O O O O O O O O Si O Si O O Si Si Si O O O O Si O O O O O Si O O Si O O O Si Si O O O O O O O O Si O Si O O Si Si Si O Si Si Si Si O O Si O O Si O O O Si O O Si O O O Hf Hf Hf O O Hf Hf O O O O Hf O O O Hf O O Hf O O O Hf O O Hf Hf Hf O Hf O O O O Hf O Hf O O O Hf Hf O O O O Hf O Hf O Hf O O O O Hf O O O O O O O Hf O O O O Hf Hf O U O O O O O O O U O O U O O U", "tags": "1011111110001011000010010010010011111100010010001011111110001100110001112112111111112222111212121212212112212222211121222121221212221121112112221111111111111111", "positions_angstrom": [[6.469, 6.324, 12.554], [1.604, 3.578, 8.906], [8.888, 1.732, 9.862], [3.967, 0.708, 10.938], [5.933, 5.583, 11.173], [8.11, 9.839, 10.302], [6.395, 0.976, 11.747], [7.986, 6.836, 12.765], [5.612, 9.219, 10.711], [5.848, 6.997, 9.269], [1.526, 3.075, 7.373], [8.261, 9.441, 5.642], [9.24, 2.222, 11.36], [1.726, 1.472, 7.308], [10.441, 5.222, 9.44], [5.781, 8.965, 13.796], [8.939, 3.014, 6.288], [4.393, 4.19, 7.315], [9.164, 0.213, 7.765], [5.529, 4.785, 6.256], [4.358, 2.148, 13.236], [5.599, 0.946, 6.47], [9.341, 0.075, 6.147], [9.628, 0.96, 12.305], [7.541, 5.536, 7.826], [2.897, 3.779, 6.709], [3.068, 10.279, 15.556], [0.413, 10.182, 5.885], [8.28, 0.438, 9.085], [1.739, 6.626, 13.041], [4.138, 5.215, 8.548], [7.196, 8.347, 6.274], [1.964, 4.631, 11.29], [10.153, 6.129, 11.694], [0.778, 10.248, 10.655], [0.302, 10.317, 12.236], [1.433, 9.104, 9.714], [6.846, 2.93, 14.598], [1.435, 9.415, 8.125], [3.192, 10.084, 6.237], [8.231, 4.339, 5.584], [5.476, 7.436, 13.244], [5.116, 2.912, 8.011], [6.744, 0.899, 8.8], [8.474, 6.918, 9.927], [7.1, 5.345, 6.266], [7.702, 2.66, 7.311], [7.386, 6.855, 8.77], [2.971, 8.905, 10.168], [7.171, 6.848, 5.586], [0.895, 4.135, 10.222], [4.811, 5.967, 9.968], [4.855, 0.941, 12.306], [8.115, 3.109, 12.142], [4.27, 9.861, 10.052], [10.023, 6.588, 10.14], [6.908, 9.949, 11.41], [1.708, 10.411, 6.869], [7.702, 8.119, 7.803], [9.097, 1.572, 5.496], [7.74, 3.782, 13.576], [7.134, 9.346, 12.905], [4.488, 10.1, 8.466], [6.295, 1.896, 7.608], [0.543, 7.766, 9.825], [1.488, 0.26, 13.246], [5.653, 8.899, 6.292], [4.717, 10.113, 6.857], [10.487, 3.394, 6.799], [0.04, 3.126, 11.126], [2.791, 5.692, 12.208], [3.602, 6.423, 10.932], [4.693, 5.832, 23.504], [1.174, 5.877, 19.832], [5.48, 9.274, 17.397], [6.132, 9.335, 21.977], [0.113, 1.958, 18.009], [10.246, 8.862, 12.643], [9.485, 2.398, 16.056], [7.772, 0.58, 19.303], [2.793, 0.471, 19.405], [6.416, 2.243, 19.83], [4.881, 5.3, 15.966], [9.313, 0.395, 17.896], [2.252, 5.834, 23.453], [0.882, 2.334, 21.972], [9.944, 9.334, 23.504], [5.017, 0.585, 21.686], [5.819, 9.088, 15.418], [5.197, 2.141, 17.759], [1.184, 9.198, 19.943], [10.266, 7.584, 21.689], [5.225, 5.973, 17.749], [5.018, 7.583, 21.69], [1.418, 2.18, 16.381], [10.268, 4.085, 21.688], [10.423, 9.295, 18.423], [2.252, 2.334, 23.445], [6.545, 4.956, 13.479], [8.798, 4.082, 23.081], [6.135, 2.334, 21.982], [7.558, 4.06, 19.394], [9.944, 5.833, 23.503], [7.722, 7.61, 19.376], [0.892, 4.087, 17.931], [5.018, 4.082, 21.689], [2.293, 0.581, 21.49], [6.608, 7.49, 17.678], [0.883, 5.835, 21.978], [2.252, 9.337, 23.45], [3.546, 4.081, 23.078], [7.503, 2.336, 23.46], [7.546, 4.079, 21.497], [4.687, 10.095, 13.264], [2.328, 4.072, 19.414], [2.722, 7.617, 19.363], [7.545, 0.589, 21.497], [4.328, 2.523, 15.97], [7.544, 7.583, 21.496], [4.693, 9.333, 23.501], [3.546, 0.582, 23.075], [1.33, 0.294, 18.046], [6.132, 5.832, 21.979], [9.141, 4.523, 14.036], [3.547, 7.582, 23.079], [7.502, 9.337, 23.45], [3.66, 9.272, 19.89], [2.296, 4.085, 21.491], [1.255, 7.651, 17.884], [8.797, 7.583, 23.08], [9.946, 2.332, 23.501], [10.266, 0.583, 21.686], [6.362, 5.912, 19.814], [4.185, 0.325, 17.914], [4.693, 2.331, 23.504], [1.021, 5.288, 15.405], [8.896, 2.581, 19.078], [4.964, 3.924, 14.521], [7.503, 5.835, 23.452], [6.458, 9.345, 19.568], [9.2, 7.74, 17.848], [2.295, 7.583, 21.495], [0.882, 9.334, 21.976], [8.798, 0.583, 23.08], [3.637, 2.535, 19.061], [2.634, 1.289, 14.715], [4.098, 7.798, 17.78], [3.789, 4.924, 13.225], [8.947, 9.317, 19.806], [9.199, 4.946, 16.849], [1.154, 2.279, 19.818], [6.172, 4.029, 17.937], [6.624, 0.659, 17.628], [10.384, 6.026, 17.861], [9.936, 7.498, 15.169], [3.603, 5.599, 18.993], [0.136, 3.688, 15.403], [8.875, 5.721, 19.377], [1.785, 2.832, 14.014], [10.071, 6.908, 13.459]]}, "structure_after_r2SCAN": {"cell_angstrom": [10.5, 10.5, 29.0], "elements": "Si O O O O O O O O O Si O Si O O Si Si Si O O O O Si O O O O O Si O O Si O O O Si Si O O O O O O O O Si O Si O O Si Si Si O Si Si Si Si O O Si O O Si O O O Si O O Si O O O Hf Hf Hf O O Hf Hf O O O O Hf O O O Hf O O Hf O O O Hf O O Hf Hf Hf O Hf O O O O Hf O Hf O O O Hf Hf O O O O Hf O Hf O Hf O O O O Hf O O O O O O O Hf O O O O Hf Hf O U O O O O O O O U O O U O O U", "tags": "1011111110001011000010010010010011111100010010001011111110001100110001112112111111112222111212121212212112212222211121222121221212221121112112221111111111111111", "positions_angstrom": [[6.491, 6.11, 12.485], [1.604, 3.578, 8.906], [8.95, 1.691, 9.843], [3.937, 0.568, 10.89], [5.986, 5.411, 11.071], [8.126, 9.784, 10.251], [6.417, 0.836, 11.693], [7.999, 6.603, 12.794], [5.602, 9.114, 10.659], [5.848, 6.997, 9.269], [1.526, 3.075, 7.373], [8.261, 9.441, 5.642], [9.28, 2.124, 11.349], [1.726, 1.472, 7.308], [10.299, 5.07, 9.449], [5.773, 8.743, 13.667], [8.939, 3.014, 6.288], [4.393, 4.19, 7.315], [9.164, 0.213, 7.765], [5.529, 4.785, 6.256], [4.322, 1.98, 13.079], [5.599, 0.946, 6.47], [9.341, 0.075, 6.147], [9.639, 0.841, 12.29], [7.541, 5.536, 7.826], [2.897, 3.779, 6.709], [3.02, 9.775, 15.357], [0.413, 10.182, 5.885], [8.28, 0.438, 9.085], [1.778, 6.575, 13.005], [4.138, 5.215, 8.548], [7.196, 8.347, 6.274], [1.938, 4.645, 11.221], [10.171, 6.011, 11.672], [0.72, 10.06, 10.627], [0.215, 10.107, 12.182], [1.423, 8.967, 9.666], [6.776, 2.655, 14.464], [1.435, 9.415, 8.125], [3.192, 10.084, 6.237], [8.231, 4.339, 5.584], [5.463, 7.24, 13.077], [5.116, 2.912, 8.011], [6.744, 0.899, 8.8], [8.468, 6.906, 9.939], [7.1, 5.345, 6.266], [7.702, 2.66, 7.311], [7.386, 6.855, 8.77], [2.965, 8.767, 10.11], [7.171, 6.848, 5.586], [0.855, 4.068, 10.22], [4.842, 5.914, 9.937], [4.877, 0.777, 12.2], [8.088, 2.964, 12.057], [4.25, 9.735, 10.004], [9.998, 6.484, 10.122], [6.917, 9.813, 11.339], [1.708, 10.411, 6.869], [7.702, 8.119, 7.803], [9.097, 1.572, 5.496], [7.689, 3.556, 13.514], [7.128, 9.163, 12.812], [4.488, 10.1, 8.466], [6.295, 1.896, 7.608], [0.58, 7.59, 9.736], [1.434, -0.067, 13.188], [5.653, 8.899, 6.292], [4.717, 10.113, 6.857], [10.487, 3.394, 6.799], [0.094, 3.026, 11.183], [2.818, 5.633, 12.153], [3.668, 6.38, 10.935], [4.585, 5.193, 23.202], [1.026, 5.229, 19.519], [5.405, 8.711, 17.241], [6.024, 8.696, 21.675], [0.031, 1.336, 17.688], [10.1, 8.674, 12.591], [9.48, 1.924, 15.763], [7.723, -0.006, 19.009], [2.699, -0.1, 19.115], [6.337, 1.64, 19.533], [4.617, 4.791, 15.862], [9.238, -0.206, 17.558], [2.143, 5.195, 23.15], [0.774, 1.695, 21.67], [9.836, 8.695, 23.201], [4.909, -0.054, 21.384], [5.8, 8.729, 15.276], [5.166, 1.575, 17.525], [1.053, 8.546, 19.626], [10.158, 6.945, 21.387], [5.118, 5.408, 17.599], [4.91, 6.944, 21.388], [1.38, 1.59, 16.111], [10.159, 3.446, 21.386], [10.334, 8.68, 18.069], [2.143, 1.695, 23.143], [6.498, 4.736, 13.416], [8.69, 3.444, 22.778], [6.027, 1.695, 21.68], [7.507, 3.455, 19.1], [9.836, 5.194, 23.201], [7.649, 6.996, 19.092], [0.847, 3.467, 17.592], [4.909, 3.444, 21.387], [2.185, -0.057, 21.188], [6.527, 6.888, 17.416], [0.775, 5.196, 21.675], [2.144, 8.699, 23.148], [3.437, 3.442, 22.776], [7.394, 1.698, 23.157], [7.437, 3.44, 21.194], [4.699, 9.948, 13.205], [2.255, 3.446, 19.126], [2.622, 7.044, 19.096], [7.437, -0.05, 21.194], [4.298, 2.013, 15.757], [7.436, 6.945, 21.194], [4.584, 8.694, 23.199], [3.437, -0.057, 22.773], [1.255, -0.319, 17.749], [6.024, 5.194, 21.677], [9.111, 4.22, 14.001], [3.438, 6.943, 22.777], [7.394, 8.698, 23.148], [3.545, 8.694, 19.627], [2.187, 3.446, 21.189], [1.172, 7.002, 17.591], [8.689, 6.944, 22.777], [9.838, 1.693, 23.198], [10.158, -0.056, 21.383], [6.278, 5.286, 19.536], [4.133, -0.23, 17.694], [4.585, 1.692, 23.202], [0.864, 4.962, 15.276], [8.825, 1.95, 18.8], [4.888, 3.606, 14.319], [7.394, 5.196, 23.15], [6.362, 8.739, 19.288], [9.115, 7.088, 17.599], [2.187, 6.944, 21.193], [0.774, 8.695, 21.674], [8.69, -0.056, 22.778], [3.572, 1.961, 18.804], [2.727, 0.851, 14.557], [4.019, 7.218, 17.573], [3.781, 4.772, 13.113], [8.861, 8.723, 19.467], [9.091, 4.342, 16.687], [1.072, 1.658, 19.505], [6.122, 3.453, 17.66], [6.574, 0.088, 17.371], [10.322, 5.407, 17.631], [10.006, 7.419, 15.139], [3.498, 5.018, 18.83], [0.179, 3.209, 15.132], [8.805, 5.118, 19.162], [1.88, 2.532, 13.916], [10.119, 6.742, 13.458]]}, "run_times": ["melt and quench of 2 cells with the learned potential PET-MAD, 64 runs (160 atoms): 1,976 to 4,891 s each on 4 vCPUs (AMD EPYC, Intel Xeon).", "r²SCAN relaxation, 128 runs (160 atoms): 357 to 4,882 s each on 16 vCPUs (AMD EPYC, Intel Xeon).", "HSE06 single point, 4 runs (160 atoms): 571 to 777 s each on 16 vCPUs (AMD EPYC)."]}